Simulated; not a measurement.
{"formula": "BaMnSe3", "space_group": "C2/c", "property": "a calculation that gave no result", "of": {"calculation": "magnetocrystalline anisotropy", "settings": {"functional": "r2SCAN", "self-consistent": false}}, "method": {"name": "magnetocrystalline anisotropy, for the crystal as relaxed in r²SCAN+rVV10", "program": "dft"}, "notes": ["The remaining notes are on the crystal's structure and ground state.", "r²SCAN+rVV10 can choose the wrong magnetic order, or give one to a crystal that really has none."], "caution": "The crystal's structure or ground state is in some doubt; see the notes after the results.", "structure": {"cell": {"a": 6.941, "b": 11.936, "c": 6.115, "beta": 97.02}, "sites": [["Ba", "4e", 0, 0.3297, 0.25], ["Mn", "4a", 0, 0, 0], ["Se", "4e", 0, 0.8345, 0.25], ["Se", "8f", 0.2476, 0.0797, 0.2839]], "relaxed_in": "r²SCAN+rVV10", "starting_structure": "a calculated one from the Alexandria database"}, "ground_state": {"method": "r²SCAN+rVV10", "program": "dft", "energy_above_hull_meV_per_atom": 26, "magnetic_order": "antiferromagnetic"}, "notes_on_the_results": {"notes": ["The anisotropy is not settled, since the spins' response to spin–orbit coupling comes out unstable. An unstable response may be the method's fault, or the calculated collinear order may be no minimum.", "The remaining notes are on the crystal's structure and ground state.", "The crystal's relaxation began in space group C2/m with 10 atoms in the primitive cell, and didn't keep that symmetry.", "Calculated moments can open a gap as narrow as this crystal's in one that is really a metal, as r²SCAN's do in TaSe₂, though a real gap may also be wider."]}, "run_times": {"this_calculation": ["r²SCAN single point with force-theorem magnetic anisotropy, stopped by an error, 3 runs (20 atoms, 32 k-points, spin-polarised): 92 s to 3.0 min each on 16 vCPUs (AMD EPYC), summing to 6.1 min."]}}